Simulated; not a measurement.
{"material": "amorphous Ti₀.₆Zr₀.₄O₂ on 3C-SiC", "family": "amorphous insulators on silicon, germanium and other cubic channels", "design": {"channel": "3C-SiC", "host": "Ti", "guest": "Zr", "share": 0.4, "nitrogen": 0}, "what": "one periodic stack of amorphous Ti₀.₆Zr₀.₄O₂ and 3C-SiC(001), with two interfaces", "formula": "Ti16Zr11C60O74Si70", "method": "A stack is periodic, with two abrupt interfaces on 3C-SiC(001), and has no native oxide, interlayer, hydrogen or fixed charge. Both of the channel's faces end in Si. The insulator has just enough extra anions to take the electrons of the faces' cut bonds. The insulator was melted and quenched between the faces by the learned potential PET-MAD, with every mass set to 25 u, under restraints that keep the channel whole, its back bonds free of anions, the anions apart and the film unpolarised. Then r²SCAN relaxed it for up to about eight steps at one k-point, with the channel's inner planes held, and lined up the two sides by the potentials at their atoms. The insulator's edges are medians over 6 cells of the glass alone, which PET-MAD quenched and r²SCAN relaxed. They are from PBE0 with 1/ε∞ of exact exchange, in one snapshot of PET-MAD's zero-point and 300 K vibrations. The channel's edges are HSE06's at r²SCAN's lattice, with the valence edge raised as spin–orbit coupling raises r²SCAN's. The code is our DFT code, but for the channel's lattice and spin–orbit shift and the glass's ε∞, which are VASP's.", "check_against_measurements": {"summary": "This method failed its check, against internal photoemission from one group on 12 channels and photoemission from seven groups on silicon. Between channels, a change in the insulator's conduction edge over the channel's valence edge was 0.68 eV off (root mean square), where 0.5 was allowed and predicting no change gives 0.70. A change of insulator was 0.69 eV off for electrons, against 0.64, and 0.87 for holes, against 0.92. Without silica, both were about twice as far off as predicting no change. Against internal photoemission, the conduction edges of insulators other than silica lay 0.5 eV too low on silicon, on average, and 0.5 eV too high on germanium. Barriers for holes were 0.7 eV too high on average, and Al₂O₃'s and HfO₂'s on silicon 0.9 to 2.3 eV too high. Nine of the alloy channels weren't compared, SiGe among them. The channel's gap, which the barrier for electrons subtracts, is unchecked, as are the density, the permittivity and the bonds.", "properties": {}}, "caveats": ["The potential feels no long-range field, and it sets where the ions near the interface end up, and so the interface's dipole. Melting eight pairs again in r²SCAN moved their mean barriers by up to 0.7 eV, and the standard errors leave that out.", "A stack has a gap if r²SCAN gives it over 0.3 eV at its one k-point. The others are averaged in, and the mean is unsound if they are the majority.", "By our own rule, a cell is partly crystallised if its cations' strongest Bragg peak is over half a perfect crystal's. Glassy ones have 0.15 to 0.4 of it, and some lie between.", "The hybrid's gaps of these glasses can miss those of real films by about 2 eV either way. Silica's is 9.9 eV against a measured 8.9 (Afanas'ev and Stesmans, 2000)."], "this_stack": {"electron_barrier_ev": 0.77, "hole_barrier_ev": 1.979, "r2scan_gap_at_one_k_point_ev": 1.951}, "mean_of_all_stacks": {"electron_barrier_ev": 1.123, "hole_barrier_ev": 1.625, "percent_with_a_gap": 100.0}, "partly_crystallised": false, "strongest_bragg_peak_of_the_cations": 0.217, "mean_atom_of_the_channel_faces": {"bonds_to_insulator_anions": 2.0, "bonds_to_insulator_cations": 0.0, "bonds_along_the_face": 0.0, "share_with_under_four_bonds": 0.0}, "largest_force_left_ev_angstrom": 0.087, "quench_ps": 13.8, "structure_from_learned_potential": {"lattice_angstrom": [[8.708, 4.354, 0.0], [-4.354, 8.708, 0.0], [0.0, 0.0, 30.51]], "sites_fractional": [["Si", 0.0097, 0.0017, 0.4248], ["Si", 0.2862, 0.0939, 0.4243], ["Si", 0.2142, 0.4043, 0.4257], ["Si", 0.5016, 0.4995, 0.4274], ["Si", 0.3672, 0.7826, 0.4315], ["Si", 0.7211, 0.9231, 0.4352], ["Si", 0.5621, 0.2009, 0.4302], ["Si", 0.9318, 0.3012, 0.4343], ["Si", 0.7932, 0.5987, 0.4279], ["Si", 0.0816, 0.6941, 0.4257], ["C", 0.2502, 0.2498, 0.3904], ["C", 0.3446, 0.9396, 0.3935], ["C", 0.4432, 0.6495, 0.3935], ["C", 0.5444, 0.3498, 0.3915], ["C", 0.6487, 0.0567, 0.3962], ["C", 0.7436, 0.7578, 0.3965], ["C", 0.8503, 0.444, 0.3958], ["C", 0.9546, 0.1545, 0.3929], ["C", 0.0476, 0.8478, 0.3906], ["C", 0.149, 0.5502, 0.3913], ["Si", 0.0999, 0.2017, 0.3558], ["Si", 0.1981, 0.8964, 0.3558], ["Si", 0.2985, 0.6, 0.3561], ["Si", 0.3993, 0.3, 0.3555], ["Si", 0.5, 0.9965, 0.3587], ["Si", 0.596, 0.7038, 0.3588], ["Si", 0.7002, 0.3962, 0.3582], ["Si", 0.7993, 0.1044, 0.3584], ["Si", 0.8947, 0.801, 0.3571], ["Si", 0.9977, 0.4973, 0.3572], ["C", 0.15, 0.05, 0.3211], ["C", 0.45, 0.15, 0.3211], ["C", 0.35, 0.45, 0.3211], ["C", 0.65, 0.55, 0.3211], ["C", 0.55, 0.85, 0.3211], ["C", 0.85, 0.95, 0.3211], ["C", 0.75, 0.25, 0.3211], ["C", 0.05, 0.35, 0.3211], ["C", 0.95, 0.65, 0.3211], ["C", 0.25, 0.75, 0.3211], ["Si", 0.0, 0.0, 0.2854], ["Si", 0.3, 0.1, 0.2854], ["Si", 0.2, 0.4, 0.2854], ["Si", 0.5, 0.5, 0.2854], ["Si", 0.4, 0.8, 0.2854], ["Si", 0.7, 0.9, 0.2854], ["Si", 0.6, 0.2, 0.2854], ["Si", 0.9, 0.3, 0.2854], ["Si", 0.8, 0.6, 0.2854], ["Si", 0.1, 0.7, 0.2854], ["C", 0.25, 0.25, 0.2497], ["C", 0.35, 0.95, 0.2497], ["C", 0.45, 0.65, 0.2497], ["C", 0.55, 0.35, 0.2497], ["C", 0.65, 0.05, 0.2497], ["C", 0.75, 0.75, 0.2497], ["C", 0.85, 0.45, 0.2497], ["C", 0.95, 0.15, 0.2497], ["C", 0.05, 0.85, 0.2497], ["C", 0.15, 0.55, 0.2497], ["Si", 0.1, 0.2, 0.2141], ["Si", 0.2, 0.9, 0.2141], ["Si", 0.3, 0.6, 0.2141], ["Si", 0.4, 0.3, 0.2141], ["Si", 0.5, 1.0, 0.2141], ["Si", 0.6, 0.7, 0.2141], ["Si", 0.7, 0.4, 0.2141], ["Si", 0.8, 0.1, 0.2141], ["Si", 0.9, 0.8, 0.2141], ["Si", 1.0, 0.5, 0.2141], ["C", 0.15, 0.05, 0.1784], ["C", 0.45, 0.15, 0.1784], ["C", 0.35, 0.45, 0.1784], ["C", 0.65, 0.55, 0.1784], ["C", 0.55, 0.85, 0.1784], ["C", 0.85, 0.95, 0.1784], ["C", 0.75, 0.25, 0.1784], ["C", 0.05, 0.35, 0.1784], ["C", 0.95, 0.65, 0.1784], ["C", 0.25, 0.75, 0.1784], ["Si", 0.0, 0.0, 0.1427], ["Si", 0.3, 0.1, 0.1427], ["Si", 0.2, 0.4, 0.1427], ["Si", 0.5, 0.5, 0.1427], ["Si", 0.4, 0.8, 0.1427], ["Si", 0.7, 0.9, 0.1427], ["Si", 0.6, 0.2, 0.1427], ["Si", 0.9, 0.3, 0.1427], ["Si", 0.8, 0.6, 0.1427], ["Si", 0.1, 0.7, 0.1427], ["C", 0.25, 0.25, 0.107], ["C", 0.35, 0.95, 0.107], ["C", 0.45, 0.65, 0.107], ["C", 0.55, 0.35, 0.107], ["C", 0.65, 0.05, 0.107], ["C", 0.75, 0.75, 0.107], ["C", 0.85, 0.45, 0.107], ["C", 0.95, 0.15, 0.107], ["C", 0.05, 0.85, 0.107], ["C", 0.15, 0.55, 0.107], ["Si", 0.0956, 0.2004, 0.0696], ["Si", 0.1964, 0.9034, 0.0711], ["Si", 0.3, 0.6016, 0.0723], ["Si", 0.4035, 0.3028, 0.0698], ["Si", 0.5009, 0.0056, 0.0713], ["Si", 0.5972, 0.7004, 0.0728], ["Si", 0.6978, 0.3982, 0.0702], ["Si", 0.8038, 0.1004, 0.0705], ["Si", 0.9013, 0.7995, 0.0728], ["Si", 0.9998, 0.4995, 0.0723], ["C", 0.1421, 0.0504, 0.0319], ["C", 0.4572, 0.1568, 0.0319], ["C", 0.3496, 0.4557, 0.0352], ["C", 0.6419, 0.5529, 0.0354], ["C", 0.547, 0.8504, 0.0386], ["C", 0.8519, 0.9443, 0.0363], ["C", 0.7574, 0.2504, 0.0334], ["C", 0.0486, 0.3549, 0.0353], ["C", 0.9498, 0.65, 0.0379], ["C", 0.2495, 0.7515, 0.0372], ["Si", 0.9939, 0.9692, 0.9945], ["Si", 0.2985, 0.1081, 0.0003], ["Si", 0.2, 0.3993, 0.0008], ["Si", 0.4865, 0.5255, 0.9987], ["Si", 0.3936, 0.8211, 0.004], ["Si", 0.6998, 0.8888, 0.0043], ["Si", 0.6271, 0.1788, 0.9936], ["Si", 0.8978, 0.3314, 0.9965], ["Si", 0.795, 0.6108, 0.004], ["Si", 0.1032, 0.688, 0.0031], ["Zr", 0.3198, 0.4455, 0.7994], ["O", 0.7448, 0.7491, 0.9771], ["Ti", 0.5346, 0.9961, 0.8658], ["O", 0.3851, 0.6259, 0.681], ["O", 0.214, 0.7419, 0.4559], ["O", 0.4607, 0.5954, 0.7778], ["Ti", 0.1562, 0.6545, 0.8526], ["O", 0.8303, 0.2521, 0.6542], ["O", 0.0595, 0.8231, 0.975], ["O", 0.3308, 0.5694, 0.8674], ["O", 0.1619, 0.3674, 0.8366], ["O", 0.4479, 0.3414, 0.6317], ["O", 0.696, 0.3032, 0.7378], ["O", 0.6808, 0.5661, 0.8945], ["O", 0.5481, 0.0289, 0.8066], ["Zr", 0.5108, 0.8816, 0.5304], ["O", 0.7418, 0.5103, 0.8119], ["O", 0.2912, 0.1121, 0.6127], ["O", 0.8787, 0.9529, 0.4531], ["O", 0.3559, 0.4517, 0.4525], ["Zr", 0.0699, 0.6077, 0.655], ["O", 0.515, 0.8202, 0.886], ["O", 0.4937, 0.4582, 0.9514], ["O", 0.9911, 0.7729, 0.5388], ["O", 0.9452, 0.1082, 0.7198], ["O", 0.806, 0.9612, 0.6432], ["O", 0.6092, 0.0125, 0.7124], ["Ti", 0.4866, 0.692, 0.6371], ["O", 0.9407, 0.6464, 0.4525], ["O", 0.3596, 0.1766, 0.7236], ["Ti", 0.6646, 0.3092, 0.6278], ["O", 0.1538, 0.5474, 0.9759], ["O", 0.356, 0.3197, 0.5507], ["O", 0.9216, 0.4801, 0.6896], ["O", 0.6506, 0.9595, 0.4829], ["O", 0.1485, 0.0477, 0.4522], ["Zr", 0.4929, 0.6249, 0.9057], ["O", 0.1189, 0.6966, 0.7082], ["O", 0.8723, 0.2414, 0.4794], ["O", 0.3536, 0.067, 0.8728], ["O", 0.4417, 0.6868, 0.9741], ["O", 0.0796, 0.3611, 0.4537], ["O", 0.9568, 0.3181, 0.7743], ["O", 0.2883, 0.9015, 0.7495], ["O", 0.1913, 0.6317, 0.7952], ["O", 0.1937, 0.4532, 0.6298], ["O", 0.171, 0.7368, 0.6094], ["O", 0.2514, 0.2549, 0.9758], ["Ti", 0.6223, 0.4859, 0.7691], ["O", 0.4306, 0.8763, 0.6365], ["O", 0.6403, 0.0171, 0.9772], ["Zr", 0.9668, 0.0877, 0.6515], ["O", 0.2005, 0.5594, 0.5392], ["O", 0.4399, 0.608, 0.5854], ["Ti", 0.4331, 0.1903, 0.5862], ["O", 0.5235, 0.0824, 0.5454], ["Zr", 0.2944, 0.3407, 0.6794], ["Ti", 0.8237, 0.4996, 0.8645], ["O", 0.6465, 0.5512, 0.4527], ["Ti", 0.1679, 0.7402, 0.5459], ["O", 0.3012, 0.8794, 0.5522], ["Ti", 0.2252, 0.9334, 0.6175], ["Zr", 0.1769, 0.0666, 0.7313], ["Ti", 0.8841, 0.2996, 0.7202], ["O", 0.6455, 0.7604, 0.6643], ["Ti", 0.7665, 0.604, 0.6735], ["O", 0.7008, 0.593, 0.7296], ["O", 0.9833, 0.5986, 0.8676], ["Ti", 0.0223, 0.2563, 0.8282], ["O", 0.2668, 0.4439, 0.7359], ["O", 0.4583, 0.7843, 0.475], ["O", 0.9104, 0.0184, 0.9513], ["O", 0.6537, 0.8069, 0.5703], ["O", 0.3462, 0.9594, 0.9761], ["O", 0.8714, 0.3131, 0.8669], ["O", 0.9571, 0.2642, 0.9531], ["Zr", 0.2975, 0.7027, 0.7385], ["O", 0.141, 0.1064, 0.7984], ["O", 0.8945, 0.6916, 0.6336], ["Zr", 0.7245, 0.1711, 0.52], ["O", 0.0366, 0.1141, 0.8744], ["Ti", 0.8368, 0.1589, 0.916], ["Zr", 0.5441, 0.1507, 0.7563], ["Zr", 0.8541, 0.8585, 0.5806], ["O", 0.1453, 0.9636, 0.6739], ["O", 0.6974, 0.0655, 0.8846], ["O", 0.4909, 0.3321, 0.792], ["O", 0.8274, 0.0392, 0.556], ["O", 0.6798, 0.3057, 0.5709], ["O", 0.1244, 0.2335, 0.6822], ["Ti", 0.3109, 0.4744, 0.5785], ["O", 0.4199, 0.1352, 0.452], ["O", 0.5809, 0.1294, 0.6307], ["O", 0.6177, 0.2701, 0.4735], ["O", 0.05, 0.9825, 0.5993], ["Ti", 0.1841, 0.0219, 0.8532], ["O", 0.8432, 0.4797, 0.9759], ["Ti", 0.6145, 0.9591, 0.6577], ["O", 0.1638, 0.8368, 0.8599], ["O", 0.6866, 0.246, 0.9485], ["O", 0.6539, 0.4996, 0.643]]}, "structure_after_r2scan": {"lattice_angstrom": [[8.708, 4.354, 0.0], [-4.354, 8.708, 0.0], [0.0, 0.0, 30.51]], "sites_fractional": [["Si", 0.0121, 0.0029, 0.4239], ["Si", 0.2888, 0.0945, 0.4241], ["Si", 0.2162, 0.4047, 0.4247], ["Si", 0.503, 0.4995, 0.4265], ["Si", 0.3699, 0.7808, 0.4311], ["Si", 0.7242, 0.9175, 0.4324], ["Si", 0.5673, 0.1975, 0.43], ["Si", 0.9356, 0.3005, 0.4337], ["Si", 0.7955, 0.5973, 0.4271], ["Si", 0.0835, 0.6942, 0.4253], ["C", 0.2515, 0.2497, 0.3902], ["C", 0.3463, 0.9391, 0.3938], ["C", 0.4448, 0.6492, 0.3928], ["C", 0.5471, 0.348, 0.3921], ["C", 0.6498, 0.0539, 0.3955], ["C", 0.7458, 0.7558, 0.3955], ["C", 0.852, 0.4427, 0.3956], ["C", 0.9559, 0.1548, 0.3923], ["C", 0.0492, 0.8477, 0.3906], ["C", 0.1506, 0.5508, 0.3909], ["Si", 0.101, 0.2021, 0.3557], ["Si", 0.1995, 0.8965, 0.3559], ["Si", 0.2992, 0.6003, 0.3558], ["Si", 0.4007, 0.2997, 0.3557], ["Si", 0.5004, 0.9963, 0.3585], ["Si", 0.597, 0.7032, 0.3583], ["Si", 0.7012, 0.3959, 0.3583], ["Si", 0.8003, 0.104, 0.3581], ["Si", 0.8966, 0.8009, 0.3568], ["Si", 0.9989, 0.4972, 0.3572], ["C", 0.15, 0.05, 0.3211], ["C", 0.45, 0.15, 0.3211], ["C", 0.35, 0.45, 0.3211], ["C", 0.65, 0.55, 0.3211], ["C", 0.55, 0.85, 0.3211], ["C", 0.85, 0.95, 0.3211], ["C", 0.75, 0.25, 0.3211], ["C", 0.05, 0.35, 0.3211], ["C", 0.95, 0.65, 0.3211], ["C", 0.25, 0.75, 0.3211], ["Si", 0.0, 0.0, 0.2854], ["Si", 0.3, 0.1, 0.2854], ["Si", 0.2, 0.4, 0.2854], ["Si", 0.5, 0.5, 0.2854], ["Si", 0.4, 0.8, 0.2854], ["Si", 0.7, 0.9, 0.2854], ["Si", 0.6, 0.2, 0.2854], ["Si", 0.9, 0.3, 0.2854], ["Si", 0.8, 0.6, 0.2854], ["Si", 0.1, 0.7, 0.2854], ["C", 0.25, 0.25, 0.2497], ["C", 0.35, 0.95, 0.2497], ["C", 0.45, 0.65, 0.2497], ["C", 0.55, 0.35, 0.2497], ["C", 0.65, 0.05, 0.2497], ["C", 0.75, 0.75, 0.2497], ["C", 0.85, 0.45, 0.2497], ["C", 0.95, 0.15, 0.2497], ["C", 0.05, 0.85, 0.2497], ["C", 0.15, 0.55, 0.2497], ["Si", 0.1, 0.2, 0.2141], ["Si", 0.2, 0.9, 0.2141], ["Si", 0.3, 0.6, 0.2141], ["Si", 0.4, 0.3, 0.2141], ["Si", 0.5, 1.0, 0.2141], ["Si", 0.6, 0.7, 0.2141], ["Si", 0.7, 0.4, 0.2141], ["Si", 0.8, 0.1, 0.2141], ["Si", 0.9, 0.8, 0.2141], ["Si", 1.0, 0.5, 0.2141], ["C", 0.15, 0.05, 0.1784], ["C", 0.45, 0.15, 0.1784], ["C", 0.35, 0.45, 0.1784], ["C", 0.65, 0.55, 0.1784], ["C", 0.55, 0.85, 0.1784], ["C", 0.85, 0.95, 0.1784], ["C", 0.75, 0.25, 0.1784], ["C", 0.05, 0.35, 0.1784], ["C", 0.95, 0.65, 0.1784], ["C", 0.25, 0.75, 0.1784], ["Si", 0.0, 0.0, 0.1427], ["Si", 0.3, 0.1, 0.1427], ["Si", 0.2, 0.4, 0.1427], ["Si", 0.5, 0.5, 0.1427], ["Si", 0.4, 0.8, 0.1427], ["Si", 0.7, 0.9, 0.1427], ["Si", 0.6, 0.2, 0.1427], ["Si", 0.9, 0.3, 0.1427], ["Si", 0.8, 0.6, 0.1427], ["Si", 0.1, 0.7, 0.1427], ["C", 0.25, 0.25, 0.107], ["C", 0.35, 0.95, 0.107], ["C", 0.45, 0.65, 0.107], ["C", 0.55, 0.35, 0.107], ["C", 0.65, 0.05, 0.107], ["C", 0.75, 0.75, 0.107], ["C", 0.85, 0.45, 0.107], ["C", 0.95, 0.15, 0.107], ["C", 0.05, 0.85, 0.107], ["C", 0.15, 0.55, 0.107], ["Si", 0.0965, 0.1997, 0.0698], ["Si", 0.1971, 0.9021, 0.0708], ["Si", 0.3004, 0.6013, 0.0722], ["Si", 0.4037, 0.302, 0.0698], ["Si", 0.5013, 0.0042, 0.0711], ["Si", 0.5972, 0.7008, 0.0731], ["Si", 0.6984, 0.3983, 0.0703], ["Si", 0.8037, 0.0996, 0.0703], ["Si", 0.9017, 0.7992, 0.0727], ["Si", 0.0002, 0.4996, 0.0724], ["C", 0.1428, 0.0494, 0.0319], ["C", 0.4577, 0.1556, 0.0316], ["C", 0.3508, 0.4551, 0.0349], ["C", 0.6436, 0.5539, 0.0364], ["C", 0.5471, 0.8493, 0.0381], ["C", 0.8522, 0.9434, 0.0361], ["C", 0.7573, 0.25, 0.0328], ["C", 0.0502, 0.3544, 0.0356], ["C", 0.9508, 0.6499, 0.0378], ["C", 0.2505, 0.7503, 0.0367], ["Si", 0.9964, 0.9678, 0.9951], ["Si", 0.2989, 0.1061, 0.0001], ["Si", 0.2009, 0.3989, 0.0009], ["Si", 0.4906, 0.5255, 0.0001], ["Si", 0.3948, 0.8175, 0.003], ["Si", 0.7001, 0.8868, 0.0043], ["Si", 0.6261, 0.1767, 0.9938], ["Si", 0.9005, 0.3317, 0.9974], ["Si", 0.796, 0.61, 0.0047], ["Si", 0.1038, 0.6874, 0.0029], ["Zr", 0.368, 0.4164, 0.8038], ["O", 0.7441, 0.7463, 0.9765], ["Ti", 0.5717, 0.9704, 0.8633], ["O", 0.4283, 0.5811, 0.6827], ["O", 0.2162, 0.7398, 0.456], ["O", 0.5068, 0.5653, 0.7805], ["Ti", 0.196, 0.6273, 0.854], ["O", 0.8727, 0.2173, 0.6538], ["O", 0.0599, 0.8222, 0.9748], ["O", 0.3696, 0.5422, 0.8684], ["O", 0.2024, 0.3385, 0.8371], ["O", 0.4971, 0.2948, 0.6402], ["O", 0.7405, 0.2722, 0.7374], ["O", 0.7106, 0.534, 0.8909], ["O", 0.588, 0.9921, 0.8038], ["Zr", 0.5345, 0.8569, 0.5299], ["O", 0.7979, 0.4856, 0.8093], ["O", 0.3275, 0.0761, 0.612], ["O", 0.8789, 0.9566, 0.4517], ["O", 0.3579, 0.4513, 0.4513], ["Zr", 0.1071, 0.5773, 0.6537], ["O", 0.5528, 0.7977, 0.8855], ["O", 0.5164, 0.4529, 0.954], ["O", 0.0186, 0.7433, 0.5382], ["O", 0.9877, 0.076, 0.7201], ["O", 0.8443, 0.9284, 0.6421], ["O", 0.6516, 0.9819, 0.7116], ["Ti", 0.5223, 0.6566, 0.6382], ["O", 0.9415, 0.6469, 0.4515], ["O", 0.4012, 0.1466, 0.7251], ["Ti", 0.7037, 0.2708, 0.6291], ["O", 0.1537, 0.5461, 0.9757], ["O", 0.3931, 0.2979, 0.5555], ["O", 0.962, 0.4487, 0.6888], ["O", 0.6569, 0.9407, 0.4811], ["O", 0.1504, 0.0483, 0.4515], ["Zr", 0.5292, 0.6052, 0.9066], ["O", 0.1639, 0.6609, 0.7071], ["O", 0.8864, 0.2373, 0.4799], ["O", 0.3977, 0.0487, 0.8701], ["O", 0.4446, 0.6818, 0.9733], ["O", 0.0821, 0.3637, 0.4527], ["O", 0.0, 0.2831, 0.7749], ["O", 0.3273, 0.8666, 0.7483], ["O", 0.2339, 0.6031, 0.7969], ["O", 0.2348, 0.4232, 0.63], ["O", 0.2058, 0.7021, 0.6067], ["O", 0.2523, 0.254, 0.9759], ["Ti", 0.6663, 0.4557, 0.77], ["O", 0.4654, 0.8383, 0.6383], ["O", 0.6442, 0.0159, 0.9766], ["Zr", 0.0059, 0.0529, 0.6526], ["O", 0.2304, 0.5356, 0.5349], ["O", 0.4728, 0.5751, 0.5863], ["Ti", 0.4699, 0.1615, 0.5889], ["O", 0.5465, 0.0567, 0.5456], ["Zr", 0.3368, 0.3179, 0.6828], ["Ti", 0.8625, 0.4727, 0.8641], ["O", 0.6488, 0.5498, 0.4516], ["Ti", 0.1957, 0.716, 0.5422], ["O", 0.3284, 0.8539, 0.5529], ["Ti", 0.2576, 0.8997, 0.6166], ["Zr", 0.2192, 0.0355, 0.7316], ["Ti", 0.9296, 0.2679, 0.7211], ["O", 0.6843, 0.725, 0.6625], ["Ti", 0.8058, 0.5687, 0.6722], ["O", 0.7338, 0.5576, 0.7275], ["O", 0.0228, 0.5697, 0.8683], ["Ti", 0.0646, 0.2252, 0.8303], ["O", 0.3106, 0.4134, 0.7407], ["O", 0.4598, 0.7733, 0.4751], ["O", 0.9178, 0.0219, 0.9516], ["O", 0.6821, 0.7806, 0.5687], ["O", 0.347, 0.9575, 0.9757], ["O", 0.9046, 0.2846, 0.8663], ["O", 0.9585, 0.2695, 0.9526], ["Zr", 0.3375, 0.6665, 0.7397], ["O", 0.18, 0.0733, 0.7984], ["O", 0.9313, 0.6591, 0.6327], ["Zr", 0.7472, 0.1444, 0.5175], ["O", 0.0948, 0.0926, 0.8758], ["Ti", 0.8366, 0.1603, 0.919], ["Zr", 0.5875, 0.1209, 0.7557], ["Zr", 0.881, 0.8326, 0.5793], ["O", 0.1827, 0.9322, 0.6735], ["O", 0.7243, 0.0536, 0.8817], ["O", 0.5386, 0.3029, 0.7928], ["O", 0.8566, 0.0072, 0.551], ["O", 0.7086, 0.2698, 0.5718], ["O", 0.1684, 0.2053, 0.6838], ["Ti", 0.3341, 0.4555, 0.5767], ["O", 0.4228, 0.1367, 0.4515], ["O", 0.6224, 0.0857, 0.6282], ["O", 0.6337, 0.2497, 0.4741], ["O", 0.0837, 0.9509, 0.5987], ["Ti", 0.2295, 0.9938, 0.8529], ["O", 0.8419, 0.4781, 0.9769], ["Ti", 0.6517, 0.9228, 0.6576], ["O", 0.2083, 0.8077, 0.8621], ["O", 0.684, 0.2389, 0.9467], ["O", 0.699, 0.463, 0.6404]]}, "definitions": "The barrier for holes is the channel's valence edge less the insulator's, and that for electrons is the insulator's conduction edge less the channel's. By our own rule, the glass's valence edge passes over one filled level for every 20 anions, which in oxides usually puts it 0.2 to 0.7 eV under the highest, and with nitrogen can put it further. Its conduction edge passes over up to as many empty levels that are spread over fewer than ten atoms.", "run_times": ["r²SCAN and HSE06 on the channel's crystal in our DFT code (8 atoms): 9 s on 16 vCPUs (AMD EPYC).", "melt, quench and vibrations of the glass with PET-MAD, 6 runs (105 atoms): 2,243 to 2,755 s each on 4 vCPUs (AMD EPYC).", "r²SCAN relaxation of the glass in our DFT code, 6 runs (105 atoms): 144 to 437 s each on 16 vCPUs (AMD EPYC, Intel Xeon).", "levels of the glass in our DFT code, once with HSE06 and twice with dielectric-dependent PBE0, 6 runs (105 atoms): 324 to 544 s each on 16 vCPUs (AMD EPYC, Intel Xeon).", "melt and quench of the insulator on the channel with PET-MAD, 10 runs (231 atoms): 785 to 1,268 s each on 16 vCPUs (AMD EPYC, Intel Xeon).", "r²SCAN relaxation of the stack in our DFT code, 10 runs (231 atoms): 111 to 194 s each on 16 vCPUs (AMD EPYC, Intel Xeon)."]}